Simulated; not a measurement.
{"formula": "Rh2IrPt6", "space_group": "P-1", "property": "relaxed structure and formation energy", "method": {"name": "r²SCAN", "program": "dft", "known_error": "On alloys and other crystals with few anions or none in our tests, it missed measured formation enthalpies by 0.05 eV per atom and volumes by 1.5% on average. Its competing phases and elements may have used any of our builds. Put on one zero, their energies agreed within 0.13 meV per atom in nine of ten, but about one magnetic run in fifty ended in another state."}, "notes": ["A learned potential took the relaxation's first steps, and DFT finished it. No distortion of lower symmetry was looked for, except any that an order of spins or orbitals brings, so the crystal may be unstable against one.", "The values with spin–orbit coupling rest on a further run, with no atom moved and the spins started along c. All the others leave it out.", "The hull is built from a list of measured and predicted phases of these elements, in the same method. Most of those were relaxed by a learned potential and then loosely by DFT, which in a few left the potential's cell as it was.", "In our tests the cohesive energies of 22 transition metals missed by 0.4 eV per atom on average, and a compound carries its elements' errors in proportion.", "The states at the Fermi level are averaged over about 0.1 eV.", "A label such as Pt1 counts that element's sites, in the structure's order.", "The formation energy is relative to fcc Rh, fcc Ir and fcc Pt.", "Our list of phases has no other structure of this formula, so none was compared.", "The magnetic orders were compared without spin–orbit coupling, which is strong on Rh, and can change which is lowest.", "r²SCAN can give a metal moments that are too large, or that the real one lacks, and can choose the wrong order."], "values": {"formation_energy_eV_per_atom": 0.011, "energy_above_hull_meV_per_atom": 34, "cohesive_energy_eV_per_atom": 5.78, "band_gap_eV": 0.0, "states_at_fermi_level_per_eV_per_atom": 1.38, "unenhanced_sommerfeld_coefficient_mJ_per_K2_per_mol_of_atoms": 3.25, "density_g_per_cm3": 19.43, "volume_Å3_per_atom": 14.89, "magnetic_order": "ferromagnetic", "kind_of_order_is_decided_in_this_method": true, "net_moment_μB_per_formula_unit": 4.34, "formation_energy_with_spin_orbit_eV_per_atom": 0.009, "band_gap_with_spin_orbit_eV": 0.0, "states_at_fermi_level_with_spin_orbit_per_eV_per_atom": 1.4, "dimensions_of_bonding": 3, "is_polar": false, "nearest_neighbours_Å": {"Pt–Pt": 2.73, "Ir–Pt": 2.74, "Rh–Pt": 2.75}, "neighbours": {"Rh": "10 Pt at 2.75 to 2.78 Å, 1 Ir at 2.76 Å and 1 Rh at 2.77 Å [cuboctahedron]", "Ir": "10 Pt at 2.74 to 2.77 Å and 2 Rh at 2.76 Å [cuboctahedron]", "Pt1": "7 Pt at 2.73 to 2.78 Å, 3 Rh (1 at 2.75, 1 at 2.76 and 1 at 2.77 Å) and 2 Ir at 2.76 and 2.77 Å [cuboctahedron]", "Pt2": "7 Pt at 2.73 to 2.79 Å, 1 Ir at 2.74 Å and 4 Rh (1 at 2.75, 2 at 2.76 and 1 at 2.78 Å) [cuboctahedron]", "Pt3": "7 Pt at 2.73 to 2.79 Å, 3 Rh (1 at 2.75, 1 at 2.76 and 1 at 2.78 Å) and 2 Ir at 2.75 and 2.76 Å [cuboctahedron]"}, "lowest_mixture_of_other_formulas": [{"formula": "RhPt4", "space_group": "I4/m", "share_of_atoms": 0.801, "formation_energy_eV_per_atom": -0.02, "structure_is_from": "Alexandria"}, {"formula": "Rh2IrPt", "space_group": "P4/mmm", "share_of_atoms": 0.103, "formation_energy_eV_per_atom": -0.05, "structure_is_from": "our own calculations"}, {"formula": "RhIr8", "space_group": "I4/mmm", "share_of_atoms": 0.096, "formation_energy_eV_per_atom": -0.012, "structure_is_from": "Alexandria"}], "energy_above_that_mixture_meV_per_atom": 34}, "structure": {"cell": {"a": 4.787, "b": 4.783, "c": 6.172, "alpha": 75.05, "beta": 82.6, "gamma": 80.37}, "sites": [["Rh", "2i", 0.3323, 0.6668, 0.3335], ["Ir", "1a", 0, 0, 0], ["Pt", "2i", 0.1106, 0.5545, 0.7776], ["Pt", "2i", 0.221, 0.1133, 0.5588], ["Pt", "2i", 0.4454, 0.2187, 0.1109]], "relaxed_in": "r²SCAN", "before_relaxation": {"source": "a calculated one from the Alexandria database", "space_group": "P-1", "cell": {"a": 4.809, "b": 4.818, "c": 6.222, "alpha": 75.03, "beta": 82.34, "gamma": 80.6}, "sites": [["Rh", "2i", 0.3308, 0.6669, 0.3334], ["Ir", "1a", 0, 0, 0], ["Pt", "2i", 0.1114, 0.5548, 0.7782], ["Pt", "2i", 0.2215, 0.1132, 0.5587], ["Pt", "2i", 0.4451, 0.2187, 0.1105]]}}, "run_times": {"relaxation_and_ground_state": ["The learned potential PET-MAD, first guess at the structure, which DFT may not use (9 atoms): 8 s on 4 vCPUs (AMD EPYC).", "r²SCAN single point (9 atoms, 75 k-points, spin-polarised): 31 s on 4 vCPUs (Intel Xeon).", "r²SCAN single point, 45 runs: from 4 s (9 atoms, 320 k-points, light settings) to 2.0 min (36 atoms, 210 k-points, spin-polarised) on 16 vCPUs, summing to 20 min.", "r²SCAN relaxation, 4 runs (spin-polarised): from 29 s (9 atoms, 288 k-points, 5 steps) to 4.7 min (36 atoms, 210 k-points, 4 steps) on 16 vCPUs (AMD EPYC), summing to 7.2 min.", "r²SCAN single point with band energies, 2 runs (9 atoms, 840 k-points, bands at 437 k-points, spin-polarised): 59 to 63 s each on 16 vCPUs (AMD EPYC).", "r²SCAN single point with density of states (9 atoms, 144 k-points, 1,152-point k-mesh for the density of states, spin-polarised): 23 s on 16 vCPUs (AMD EPYC).", "r²SCAN+SOC single point with density of states (9 atoms, 144 k-points, 1,152-point k-mesh for the density of states): 95 s on 16 vCPUs (AMD EPYC).", "Together these used 8.3 vCPU-hours."]}}